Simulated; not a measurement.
{"formula": "LiO2", "space_group": "Immm", "property": "orbital make-up of the electronic states", "method": {"name": "r²SCAN, with Löwdin's projections of the states", "program": "our DFT code", "known_error": "In our tests on 61 crystals, our DFT code and VASP agreed within 0.05 eV on a centre and 1 point on a share nine times in ten, but another choice of orbitals often changes a share by 10 to 60% of itself, and typically moves a centre by 0.1 eV, or by 0.3 for an early metal's d and 0.7 for a metal's p."}, "notes": ["Our DFT code projects the states on free atoms' orbitals, made orthogonal by Löwdin's method, and our own script averages over energy, so counts and shares are approximate.", "A shell's centre is the mean energy of the middle 80% of its filled states, over all its element's atoms, and its marks are the means around their 10% and 90% points. Its count includes its share of the bonds, so a formally empty shell has one too.", "What a shell has below the lowest energy that is counted, as in the 2s bands of N, O and F, is left out, so its count can be short.", "Energies are from the Fermi level, and states are counted down to −12 eV. A shell may have gaps between its marks, so its centre is a mean and needn't be a level. Weight in a distant band can pull a mark far out, and the centre too.", "Densities of states are of both spins, and are converged to about 5%, except beside narrow peaks and in dips. Those at the Fermi level are averaged over about 0.1 eV, so beside a steep edge they take in its tail.", "The rest of the states lies in shells that aren't named, such as most elements' outer s, or in no orbital, as between the atoms. Most metals' empty p shells aren't projected on, so their neighbours' counts and shares take in part of that weight."], "caution": "The crystal's structure or ground state is in some doubt; see the notes after the results.", "structure": {"cell": {"a": 3.803, "b": 4.904, "c": 5.811}, "sites": [["Li", "4i", 0, 0, 0.2339], ["O", "8n", 0.3253, 0.2318, 0]], "relaxed_in": "r²SCAN", "starting_structure": "a calculated one from the Alexandria database"}, "values": {"filled_shells": {"O 2p": {"electrons_per_atom": 4.2, "centre_eV": -4.74, "lower_mark_eV": -7.8, "upper_mark_eV": -0.7}}, "states_at_the_fermi_level_per_eV_per_atom": 0.33, "mean_states_per_eV_per_atom_in_ranges_from_the_fermi_level": {"−1.5 to 0 eV": 0.44, "−0.3 to 0 eV": 0.35, "0 to 0.3 eV": 0.32, "0 to 1.5 eV": 0.22}, "shares_at_the_fermi_level_percent": {"O 2p": 99, "the rest": 1}, "states_at_the_fermi_level_per_eV_per_atom_of_its_element": {"O 2p": 0.49}}, "ground_state": {"method": "r²SCAN", "program": "our DFT code", "energy_above_hull_meV_per_atom": 121, "magnetic_order": "none"}, "notes_on_the_results": {"notes": ["Within 1.5 eV of the Fermi level the density of states, per eV and atom and averaged over about 0.1 eV, is highest (0.55) at −0.80 eV. It stays above half of that from −1.83 to +0.28 eV, which reaches beyond those 1.5 eV. Within 1.5 eV of the Fermi level it is lowest (0.001) at the upper end of that range.", "The remaining notes are on the crystal's structure and ground state.", "Another structure of this formula, one from the Materials Project in space group Pnnm, lies 80 meV per atom below the crystal."]}, "run_times": {"this_property": ["Our DFT code, r²SCAN single point with density of states (6 atoms, 11×11×11 k-mesh, 21×21×21 k-mesh for the density of states): 9 s on 16 vCPUs (AMD EPYC)."]}}